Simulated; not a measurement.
{"formula": "Ca4GeAs", "space_group": "P4/mmm", "property": "relaxed structure and formation energy", "method": {"name": "r²SCAN", "program": "dft", "known_error": "On alloys and other crystals with few anions or none in our tests, it missed measured formation enthalpies by 0.05 eV per atom and volumes by 1.5% on average. Its competing phases and elements may have used any of our builds. Put on one zero, their energies agreed within 0.13 meV per atom in nine of ten, but about one magnetic run in fifty ended in another state."}, "notes": ["A learned potential took the relaxation's first steps, and DFT finished it. No distortion of lower symmetry was looked for, except any that an order of spins or orbitals brings, so the crystal may be unstable against one.", "The hull is built from a list of measured and predicted phases of these elements, in the same method. Most of those were relaxed by a learned potential and then loosely by DFT, which in a few left the potential's cell as it was.", "The states at the Fermi level are averaged over about 0.1 eV.", "The formation energy is relative to fcc Ca, diamond Ge and black As (not its usual form).", "Our list of phases has no other structure of this formula, so none was compared."], "structure": {"cell": {"a": 5.001, "c": 7.056}, "sites": [["Ca", "4i", 0, 0.5, 0.2478], ["Ge", "1a", 0, 0, 0], ["As", "1d", 0.5, 0.5, 0.5]], "relaxed_in": "r²SCAN", "before_relaxation": {"source": "a guess, made by putting other elements into a known structure and scaling its cell", "space_group": "P4/mmm", "cell": {"a": 5.025, "c": 7.096}, "sites": [["Ca", "4i", 0, 0.5, 0.2455], ["Ge", "1a", 0, 0, 0], ["As", "1d", 0.5, 0.5, 0.5]]}}, "values": {"formation_energy_eV_per_atom": -0.924, "energy_above_hull_meV_per_atom": 21, "cohesive_energy_eV_per_atom": 3.44, "band_gap_eV": 0.0, "states_at_fermi_level_per_eV_per_atom": 0.43, "unenhanced_sommerfeld_coefficient_mJ_per_K2_per_mol_of_atoms": 1.01, "density_g_per_cm3": 2.9, "volume_Å3_per_atom": 29.42, "magnetic_order": "none", "dimensions_of_bonding": 3, "is_polar": false, "nearest_neighbours_Å": {"Ca–Ge": 3.05, "Ca–As": 3.07}, "neighbours": {"Ca": "2 Ge at 3.05 Å, 2 As at 3.07 Å and 6 Ca (1 at 3.50, 4 at 3.54 and 1 at 3.56 Å)", "Ge": "8 Ca at 3.05 Å [cube]", "As": "8 Ca at 3.07 Å [AsCa₈ cube]"}, "lowest_mixture_of_other_formulas": [{"formula": "Ca2Ge", "space_group": "Pnma", "share_of_atoms": 0.5, "formation_energy_eV_per_atom": -0.723, "structure_is_from": "the Materials Project"}, {"formula": "Ca5As3", "space_group": "P6_3/mcm", "share_of_atoms": 0.444, "formation_energy_eV_per_atom": -1.312, "structure_is_from": "the Materials Project"}, {"formula": "Ca", "share_of_atoms": 0.056}], "energy_above_that_mixture_meV_per_atom": 21}, "notes_on_the_results": {"notes": ["Weak moments appear on a coarse mesh of k-points, but the finest leaves only a net 0.07 μB in its cell of 6 atoms, which counts as a trace."]}, "run_times": {"relaxation_and_ground_state": ["The learned potential PET-MAD, first guess at the structure, which DFT may not use (6 atoms): 15 s on 4 vCPUs (AMD EPYC).", "r²SCAN single point, 14 runs: from 7 s (6 atoms, 245 k-points, light settings) to 41 s (6 atoms, 490 k-points, spin-polarised) on 4 vCPUs (AMD EPYC), summing to 4.6 min.", "r²SCAN relaxation (6 atoms, 216 k-points, spin-polarised, 4 steps): 13 s on 16 vCPUs (AMD EPYC).", "r²SCAN single point with band energies (6 atoms, 256 k-points, bands at 144 k-points): 16 s on 4 vCPUs (AMD EPYC).", "Together these used 24 vCPU-minutes."]}}